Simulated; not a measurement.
{"material": "Rh(111) on YF₃(111) (β-YF₃ structure)", "family": "metal films on oxides and halides", "design": {"metal": "Rh(111)", "substrate": "YF3(111)"}, "interface": "Rh(111) on YF₃(111) (β-YF₃ structure)", "metal_structure": "fcc", "model": "A clean film on a clean face, at 0 K. It is strained to a common cell with at least six of its atoms to a layer, and never to a smaller one or a multiple of that, even where the two lattices match, so it usually meets the face at many different sites. The work of adhesion is the work to part them, or twice the metal's surface energy if that is less. The contact angle follows from it by the Young–Dupré equation.", "method": "r²SCAN+rVV10 with PAW at 450 eV, in the DFT code. The learned potential PET-MAD searched for the face's reconstruction and the film's placing, and DFT relaxed the lowest that it found, with the ceramic's lower half held and the film's outer layers rigid. There is no dipole correction. Each material's crystal and surface energy, and an insulator's band edges, were calculated once beforehand, and aren't among this design's timed runs.", "check_against_measurements": {"summary": "The work of adhesion was compared with published wetting, mostly read at second hand (Harding 1970, Ogino 1973, Li 1992, Gladkikh 2015, and others). Nearly all is of liquid drops, whose works were divided by 0.78, the median ratio of the liquids' measured tensions to the calculated surface energies. On 46 pairs, changes were 0.73 J/m² off, against 0.84 for predicting none, but changes of substrate alone were no better than predicting none, and Fe, Co and Ni on silica came out about 1 J/m² too low. So the least change is supported only for a change of metal. A single contact angle, fitted to all pairs, does better, at 0.60. Pairs that reacted in the laboratory were left out, though some are allowed here, such as Ti on MgO. The angle was not scored, and the height and the barrier are unchecked. Three pairs that were found later, on Y₂O₃ and BaTiO₃, were missed by 0.4 to 0.6 J/m², and leave those figures nearly as they are. Only 16 of the listed crystals were compared, so the rest are unchecked, as are films of Sb, Bi and compounds.", "properties": {"work of adhesion": {"bar": "missed, with an error in a change of 0.73 J/m² where at most 0.45 was allowed, and 73% of signs right where 80% were needed", "least_change_taken_as_resolved": "0.8 J/m²"}}, "failed": {"a work of adhesion's change between two substrates": "an error in a change of 0.68 J/m², against a bar of 0.45 and 0.60 for predicting no change"}}, "known_limit": "The work to part is the strained film's, while the metal's surface energy is the unstrained one. The contact angle, the cap on the work of adhesion and any interface energy therefore mix the two, and may be biased where the strain changes the film's area by over 5%, as it does in this cell. The size of that bias wasn't calculated.", "work_of_adhesion_J_per_m2": 0.71, "work_to_part_J_per_m2": 0.71, "work_to_part_before_sides_relax_J_per_m2": 0.91, "work_to_part_by_PET_MAD_J_per_m2": 0.44, "given_back_as_sides_relax_J_per_m2": {"film": 0.03, "ceramic": 0.17}, "contact_angle_degrees": 137, "metal_surface_energy_J_per_m2": 2.67, "ceramic_surface_energy_mean_of_both_faces_J_per_m2": 0.97, "first_layer_above_highest_ceramic_atom_angstrom": 2.0, "first_layer_to_nearest_ceramic_atom": {"Rh–F": {"least_angstrom": 2.19, "mean_angstrom": 2.81, "film_atoms": 18, "film_atoms_near_the_least": 7, "near_means_within_angstrom": 0.35}, "Rh–Y": {"least_angstrom": 2.94, "mean_angstrom": 3.66, "film_atoms": 18, "film_atoms_near_the_least": 2, "near_means_within_angstrom": 0.35}}, "in_the_top_angstrom_of_a_cell_of_the_bare_face": "4 F", "area_angstrom2": 119.0, "film_principal_strains": [0.0678, -0.0032], "angle_as_laid_between_film_shortest_in_plane_bond_and_face_shortest_repeat_degrees": 9.0, "k_mesh": [3, 2, 1], "electron_barrier_with_HSE06_edges_eV": 4.46, "ceramic_HSE06_gap_on_its_mesh_eV": 10.32, "barrier_range_over_the_middle_atoms_eV": 0.89, "barrier_definition": "The bulk's HSE06 conduction edge, lined up on the electrostatic potential at the slab's middle atoms, less the slab's r²SCAN+rVV10 Fermi level. The range is the span of those atoms' line-ups. That span is between single sites of a thin, relaxed slab, and isn't the mean's error. In 173 test designs the innermost atoms alone moved the mean by at most about 0.25 eV.", "bulk_HSE06_and_r2SCAN_edges_seconds_on_16_CPUs": 31, "crystals": ["YF₃ is indexed in Pnma, with a = 6.364 Å, b = 6.838 Å, c = 4.347 Å, as DFT relaxed it. It started from the Crystallography Open Database's entry 4124705, which PET-MAD relaxed first."], "structure_relaxed_by_PET_MAD": {"cell_angstrom": [[2.452, 7.723, 0.0], [-12.963, 7.723, 0.0], [0.0, 0.0, 28.714]], "elements": ["F", "F", "F", "F", "F", "F", "F", "F", "Y", "Y", "F", "F", "F", "F", "Y", "Y", "Y", "Y", "F", "F", "F", "F", "Y", "Y", "F", "F", "F", "F", "F", "F", "F", "F", "F", "F", "F", "F", "F", "F", "F", "F", "Y", "Y", "F", "F", "F", "F", "Y", "Y", "Y", "Y", "F", "F", "F", "F", "Y", "Y", "F", "F", "F", "F", "F", "F", "F", "F", "F", "F", "F", "F", "F", "F", "F", "F", "Y", "Y", "F", "F", "F", "F", "Y", "Y", "Y", "Y", "F", "F", "F", "F", "Y", "Y", "F", "F", "F", "F", "F", "F", "F", "F", "Rh", "Rh", "Rh", "Rh", "Rh", "Rh", "Rh", "Rh", "Rh", "Rh", "Rh", "Rh", "Rh", "Rh", "Rh", "Rh", "Rh", "Rh", "Rh", "Rh", "Rh", "Rh", "Rh", "Rh", "Rh", "Rh", "Rh", "Rh", "Rh", "Rh", "Rh", "Rh", "Rh", "Rh", "Rh", "Rh", "Rh", "Rh", "Rh", "Rh", "Rh", "Rh", "Rh", "Rh", "Rh", "Rh", "Rh", "Rh", "Rh", "Rh", "Rh", "Rh", "Rh", "Rh", "Rh", "Rh", "Rh", "Rh", "Rh", "Rh", "Rh", "Rh", "Rh", "Rh", "Rh", "Rh", "Rh", "Rh", "Rh", "Rh", "Rh", "Rh"], "positions_angstrom": [[-0.987, 6.795, 5.5], [-8.694, 6.795, 5.5], [-4.202, 9.052, 5.818], [-11.909, 9.052, 5.818], [-0.97, 3.662, 6.091], [-6.226, 11.386, 6.091], [-3.184, 5.338, 6.112], [-8.44, 13.062, 6.112], [-2.946, 7.451, 6.529], [-10.653, 7.451, 6.529], [-5.092, 3.462, 6.693], [-10.348, 11.185, 6.693], [-1.115, 8.984, 6.56], [-8.822, 8.984, 6.56], [0.453, 7.324, 7.004], [-7.254, 7.324, 7.004], [-2.931, 3.373, 7.166], [-8.186, 11.096, 7.166], [-1.232, 1.601, 7.388], [-6.487, 9.324, 7.388], [-5.026, 6.955, 7.369], [-10.282, 14.678, 7.369], [0.62, 2.959, 7.475], [-4.636, 10.682, 7.475], [0.86, 5.274, 7.773], [-6.847, 5.274, 7.773], [-1.487, 6.739, 8.098], [-9.194, 6.739, 8.098], [-3.244, 8.944, 8.188], [-10.951, 8.944, 8.188], [-1.248, 3.982, 8.595], [-6.503, 11.705, 8.595], [-3.598, 4.926, 8.676], [-8.853, 12.649, 8.676], [0.817, 7.484, 9.17], [-6.89, 7.484, 9.17], [-3.288, 2.166, 9.217], [-8.543, 9.89, 9.217], [-5.745, 3.548, 9.325], [-11.0, 11.272, 9.325], [-5.464, 5.787, 9.659], [-10.72, 13.51, 9.659], [0.08, 1.859, 9.786], [-5.176, 9.582, 9.786], [-3.614, 7.111, 9.885], [-11.321, 7.111, 9.885], [-1.919, 5.578, 10.058], [-7.174, 13.301, 10.058], [-2.989, 9.292, 10.386], [-10.7, 9.286, 10.393], [-1.283, 7.759, 10.61], [-8.981, 7.752, 10.615], [0.288, 5.284, 10.688], [-7.419, 5.277, 10.698], [-1.884, 1.4, 10.791], [-7.138, 9.114, 10.782], [-1.584, 3.602, 11.166], [-6.846, 11.311, 11.157], [-4.035, 4.972, 11.292], [-9.266, 12.672, 11.269], [1.98, 7.4, 11.327], [-5.769, 7.353, 11.35], [-1.293, 10.0, 11.791], [-8.993, 9.959, 11.831], [-3.635, 10.882, 11.925], [-11.332, 10.878, 11.94], [-1.633, 5.893, 12.307], [-9.347, 5.88, 12.322], [-3.407, 8.118, 12.358], [-11.09, 8.113, 12.367], [-0.511, 1.91, 12.73], [-5.796, 9.58, 12.713], [-0.205, 4.182, 12.937], [-5.482, 11.851, 12.941], [0.094, 7.953, 13.032], [-7.618, 7.881, 13.161], [1.672, 5.512, 13.016], [-6.061, 5.456, 13.146], [-4.351, 3.833, 13.336], [-9.597, 11.581, 13.317], [2.264, 7.57, 13.516], [-5.439, 7.524, 13.531], [-3.746, 5.994, 13.96], [-9.028, 13.74, 13.96], [-2.19, 3.765, 13.849], [-7.478, 11.421, 13.828], [-1.91, 7.459, 13.926], [-9.629, 7.428, 13.979], [-1.639, 9.603, 14.331], [-9.361, 9.615, 14.433], [-3.929, 11.102, 14.467], [-11.553, 11.311, 14.492], [-0.474, 5.819, 14.532], [-8.304, 5.639, 14.585], [-3.907, 8.381, 14.786], [-11.629, 8.494, 14.743], [0.546, 16.062, 16.881], [-1.206, 10.956, 16.81], [-3.929, 10.633, 16.754], [-0.371, 13.512, 16.817], [-3.049, 13.129, 16.792], [-5.818, 12.738, 16.767], [-6.053, 20.007, 16.799], [-2.231, 15.673, 16.804], [-4.949, 15.296, 16.79], [-7.615, 14.786, 16.889], [-10.376, 14.343, 16.806], [-4.129, 17.818, 16.784], [-6.801, 17.374, 16.75], [-9.555, 16.925, 16.797], [0.736, 8.769, 16.787], [-8.756, 19.51, 16.738], [1.48, 11.335, 16.808], [2.318, 13.944, 16.754], [1.99, 15.439, 18.904], [0.288, 10.331, 18.918], [-2.451, 9.964, 18.906], [1.125, 12.897, 18.906], [-1.584, 12.482, 18.908], [-4.307, 12.112, 18.89], [-4.528, 19.389, 18.884], [-0.726, 15.068, 18.927], [-3.411, 14.7, 18.875], [-6.133, 14.229, 18.942], [-8.884, 13.775, 18.942], [-2.655, 17.265, 18.889], [-5.37, 16.825, 18.896], [-8.055, 16.38, 18.922], [-10.76, 15.907, 18.908], [-7.258, 18.944, 18.878], [-9.955, 18.445, 18.865], [-9.131, 21.033, 18.879], [0.986, 7.188, 21.027], [1.804, 9.762, 21.027], [-0.902, 9.333, 21.027], [2.621, 12.336, 21.027], [-0.084, 11.907, 21.027], [-2.79, 11.478, 21.027], [-5.495, 11.049, 21.027], [0.733, 14.482, 21.027], [-1.973, 14.053, 21.027], [-4.678, 13.624, 21.027], [-7.383, 13.195, 21.027], [-1.155, 16.627, 21.027], [-3.861, 16.198, 21.027], [-6.566, 15.769, 21.027], [-9.271, 15.34, 21.027], [-5.749, 18.343, 21.027], [-8.454, 17.914, 21.027], [-7.637, 20.489, 21.027], [0.376, 16.055, 23.214], [-1.259, 10.906, 23.214], [-3.964, 10.477, 23.214], [-0.442, 13.481, 23.214], [-3.147, 13.052, 23.214], [-5.852, 12.623, 23.214], [-6.106, 19.917, 23.214], [-2.33, 15.626, 23.214], [-5.035, 15.197, 23.214], [-7.74, 14.768, 23.214], [-10.445, 14.339, 23.214], [-4.218, 17.771, 23.214], [-6.923, 17.342, 23.214], [-9.628, 16.913, 23.214], [0.629, 8.761, 23.214], [-8.811, 19.488, 23.214], [1.447, 11.335, 23.214], [2.264, 13.91, 23.214]]}, "structure_relaxed_by_DFT": {"cell_angstrom": [[2.452, 7.723, 0.0], [-12.963, 7.723, 0.0], [0.0, 0.0, 28.714]], "elements": ["F", "F", "F", "F", "F", "F", "F", "F", "Y", "Y", "F", "F", "F", "F", "Y", "Y", "Y", "Y", "F", "F", "F", "F", "Y", "Y", "F", "F", "F", "F", "F", "F", "F", "F", "F", "F", "F", "F", "F", "F", "F", "F", "Y", "Y", "F", "F", "F", "F", "Y", "Y", "Y", "Y", "F", "F", "F", "F", "Y", "Y", "F", "F", "F", "F", "F", "F", "F", "F", "F", "F", "F", "F", "F", "F", "F", "F", "Y", "Y", "F", "F", "F", "F", "Y", "Y", "Y", "Y", "F", "F", "F", "F", "Y", "Y", "F", "F", "F", "F", "F", "F", "F", "F", "Rh", "Rh", "Rh", "Rh", "Rh", "Rh", "Rh", "Rh", "Rh", "Rh", "Rh", "Rh", "Rh", "Rh", "Rh", "Rh", "Rh", "Rh", "Rh", "Rh", "Rh", "Rh", "Rh", "Rh", "Rh", "Rh", "Rh", "Rh", "Rh", "Rh", "Rh", "Rh", "Rh", "Rh", "Rh", "Rh", "Rh", "Rh", "Rh", "Rh", "Rh", "Rh", "Rh", "Rh", "Rh", "Rh", "Rh", "Rh", "Rh", "Rh", "Rh", "Rh", "Rh", "Rh", "Rh", "Rh", "Rh", "Rh", "Rh", "Rh", "Rh", "Rh", "Rh", "Rh", "Rh", "Rh", "Rh", "Rh", "Rh", "Rh", "Rh", "Rh"], "positions_angstrom": [[-0.987, 6.795, 5.5], [-8.694, 6.795, 5.5], [-4.202, 9.052, 5.818], [-11.909, 9.052, 5.818], [-0.97, 3.662, 6.091], [-6.226, 11.386, 6.091], [-3.184, 5.338, 6.112], [-8.44, 13.062, 6.112], [-2.946, 7.451, 6.529], [-10.653, 7.451, 6.529], [-5.092, 3.462, 6.693], [-10.348, 11.185, 6.693], [-1.115, 8.984, 6.56], [-8.822, 8.984, 6.56], [0.453, 7.324, 7.004], [-7.254, 7.324, 7.004], [-2.931, 3.373, 7.166], [-8.186, 11.096, 7.166], [-1.232, 1.601, 7.388], [-6.487, 9.324, 7.388], [-5.026, 6.955, 7.369], [-10.282, 14.678, 7.369], [0.62, 2.959, 7.475], [-4.636, 10.682, 7.475], [0.86, 5.274, 7.773], [-6.847, 5.274, 7.773], [-1.487, 6.739, 8.098], [-9.194, 6.739, 8.098], [-3.244, 8.944, 8.188], [-10.951, 8.944, 8.188], [-1.248, 3.982, 8.595], [-6.503, 11.705, 8.595], [-3.598, 4.926, 8.676], [-8.853, 12.649, 8.676], [0.817, 7.484, 9.17], [-6.89, 7.484, 9.17], [-3.288, 2.166, 9.217], [-8.543, 9.89, 9.217], [-5.745, 3.548, 9.325], [-11.0, 11.272, 9.325], [-5.464, 5.787, 9.659], [-10.72, 13.51, 9.659], [0.08, 1.859, 9.786], [-5.176, 9.582, 9.786], [-3.614, 7.111, 9.885], [-11.321, 7.111, 9.885], [-1.919, 5.578, 10.058], [-7.174, 13.301, 10.058], [-2.986, 9.291, 10.389], [-10.697, 9.281, 10.397], [-1.287, 7.757, 10.585], [-8.984, 7.75, 10.584], [0.286, 5.281, 10.66], [-7.421, 5.277, 10.669], [-1.885, 1.389, 10.81], [-7.143, 9.101, 10.804], [-1.584, 3.601, 11.134], [-6.851, 11.307, 11.126], [-4.035, 4.962, 11.257], [-9.269, 12.663, 11.239], [1.987, 7.398, 11.307], [-5.758, 7.35, 11.33], [-1.295, 10.006, 11.763], [-9.0, 9.96, 11.81], [-3.637, 10.888, 11.897], [-11.335, 10.877, 11.926], [-1.626, 5.895, 12.273], [-9.346, 5.884, 12.288], [-3.409, 8.145, 12.337], [-11.087, 8.123, 12.333], [-0.51, 1.909, 12.693], [-5.792, 9.581, 12.682], [-0.201, 4.187, 12.903], [-5.482, 11.858, 12.908], [0.087, 7.968, 12.966], [-7.626, 7.895, 13.081], [1.674, 5.515, 12.961], [-6.062, 5.464, 13.098], [-4.356, 3.843, 13.302], [-9.599, 11.591, 13.289], [2.255, 7.573, 13.508], [-5.446, 7.531, 13.517], [-3.739, 6.006, 13.891], [-9.031, 13.761, 13.912], [-2.191, 3.764, 13.78], [-7.481, 11.425, 13.763], [-1.906, 7.463, 13.899], [-9.63, 7.441, 13.958], [-1.667, 9.609, 14.277], [-9.357, 9.627, 14.4], [-3.938, 11.11, 14.432], [-11.545, 11.35, 14.478], [-0.449, 5.84, 14.483], [-8.295, 5.641, 14.542], [-3.918, 8.389, 14.763], [-11.651, 8.577, 14.672], [0.569, 16.044, 16.834], [-1.206, 10.951, 16.782], [-3.963, 10.635, 16.72], [-0.396, 13.517, 16.782], [-3.042, 13.107, 16.783], [-5.812, 12.731, 16.736], [-6.059, 20.005, 16.77], [-2.238, 15.674, 16.764], [-4.956, 15.303, 16.772], [-7.621, 14.779, 16.839], [-10.367, 14.346, 16.78], [-4.146, 17.815, 16.77], [-6.81, 17.372, 16.716], [-9.568, 16.909, 16.754], [0.722, 8.77, 16.768], [-8.774, 19.52, 16.709], [1.48, 11.325, 16.786], [2.313, 13.923, 16.724], [1.981, 15.436, 18.887], [0.296, 10.337, 18.899], [-2.45, 9.945, 18.875], [1.121, 12.902, 18.883], [-1.579, 12.477, 18.895], [-4.312, 12.097, 18.868], [-4.536, 19.384, 18.866], [-0.742, 15.068, 18.9], [-3.425, 14.678, 18.855], [-6.14, 14.219, 18.912], [-8.881, 13.777, 18.919], [-2.651, 17.246, 18.864], [-5.38, 16.822, 18.88], [-8.064, 16.379, 18.886], [-10.749, 15.91, 18.879], [-7.257, 18.94, 18.847], [-9.948, 18.461, 18.85], [-9.136, 21.043, 18.856], [0.981, 7.183, 20.977], [1.798, 9.758, 20.977], [-0.907, 9.329, 20.977], [2.615, 12.332, 20.977], [-0.09, 11.903, 20.977], [-2.795, 11.474, 20.977], [-5.501, 11.045, 20.977], [0.727, 14.477, 20.977], [-1.978, 14.048, 20.977], [-4.683, 13.619, 20.977], [-7.389, 13.19, 20.977], [-1.161, 16.623, 20.977], [-3.866, 16.194, 20.977], [-6.572, 15.765, 20.977], [-9.277, 15.336, 20.977], [-5.754, 18.339, 20.977], [-8.46, 17.91, 20.977], [-7.642, 20.484, 20.977], [0.37, 16.051, 23.164], [-1.264, 10.902, 23.164], [-3.97, 10.473, 23.164], [-0.447, 13.476, 23.164], [-3.152, 13.047, 23.164], [-5.858, 12.618, 23.164], [-6.111, 19.912, 23.164], [-2.335, 15.622, 23.164], [-5.04, 15.193, 23.164], [-7.746, 14.764, 23.164], [-10.451, 14.334, 23.164], [-4.223, 17.767, 23.164], [-6.928, 17.338, 23.164], [-9.634, 16.909, 23.164], [0.624, 8.757, 23.164], [-8.816, 19.483, 23.164], [1.441, 11.331, 23.164], [2.258, 13.905, 23.164]]}, "run_times": ["search of a film's placings with PET-MAD (168 atoms): 175 s on 16 vCPUs (AMD EPYC).", "r²SCAN+rVV10 relaxation of a slab, 5 runs (72 to 168 atoms): 42 to 394 s each on 16 vCPUs (AMD EPYC, Intel Xeon).", "r²SCAN+rVV10 levels of a slab (168 atoms): 147 s on 16 vCPUs (AMD EPYC)."]}